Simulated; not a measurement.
{"formula": "Hf6Pd7Al16", "space_group": "Fm-3m", "property": "optical response and colour of a metal", "method": {"name": "r²SCAN", "program": "dft", "known_error": "In our tests on 21 metals, its reflectance near 633 nm missed the measured one by 4 percentage points in the median, but by 19 to 28 in copper, TiN and AuAl₂, and in an earlier test by 38 in VN."}, "notes": ["The spectrum is that of independent particles, without local fields or spin–orbit coupling. The free electrons' damping isn't calculated, but taken as 0.1 eV. The transitions between bands are smeared by 0.1 eV, and their lifetimes, which would smooth peaks and dips, are left out.", "A reflectance is a flat surface's at normal incidence, and the colour is that of its mirror reflection in daylight. They and ε are means over polarisations. The film is free-standing and has that mean ε, and the sunlight is AM1.5G. The sphere is far smaller than the wavelength, and a value for a range is a mean over photon energy.", "The lowest plasmon is taken as the first energy at which ε₁ rises through zero with an ε₂ under 2, or under 5 if that zero is sharp. The strongest peak of energy loss can lie far higher. Over 8 eV ε₁ often grazes zero, so the plasmon can be many eV wide, and another zero could have counted. Its energy hasn't been tested against measurement."], "values": {"unscreened_plasma_energy_of_free_electrons_eV": 2.9, "lowest_plasmon_eV": 17.35, "interband_onset_eV": null, "reflectance_percent": {"450 nm": 55, "550 nm": 54, "633 nm": 50, "650 nm": 49}, "permittivity_at_633_nm": {"ε1": 9.6, "ε2": 21}, "interband_ε2": {"0.5 eV": 60, "0.75 eV": 26, "1 eV": 22, "1.25 eV": 18, "1.5 eV": 24, "2 eV": 21, "3 eV": 16, "5 eV": 9.2}, "colour_CIELAB": {"L*": 78, "a*": -4, "b*": -2, "C*": 4}, "sunlight_absorbed_by_an_opaque_piece_percent": 46, "daylight_through_a_10_nm_film_percent": 18, "absorption_of_a_small_sphere_in_water_um2_per_um3": {"400 to 700 nm": 12, "700 to 1350 nm": 4.9}, "mean_interband_ε2_from_800_to_2500_nm": 26}, "structure": {"cell": {"a": 12.313}, "sites": [["Hf", "24e", 0.3171, 0, 0], ["Pd", "4a", 0, 0, 0], ["Pd", "24d", 0, 0.25, 0.25], ["Al", "32f", 0.1202, 0.1202, 0.1202], ["Al", "32f", 0.3341, 0.3341, 0.3341]], "relaxed_in": "r²SCAN", "starting_structure": "a calculated one from the Materials Project"}, "ground_state": {"method": "r²SCAN", "program": "dft", "energy_above_hull_meV_per_atom": 0, "magnetic_order": "none"}, "notes_on_the_results": {"notes": ["The DFT code found the electrons' ground state again for the spectrum, with its own PAW datasets, at the structure that an earlier build had relaxed. The spectrum's ε₁ includes, at each photon energy, the part from the empty bands above those that are summed, and from the atoms' cores where their datasets allow that.", "The mean ε₁ first rises through zero at 0.89 eV, but with an ε₂ of 24 that is too damped to count as a plasmon. The lowest zero that is sharp, or has little loss, is the plasmon at 17.35 eV.", "Up to 8 eV, the mean ε₂ of the transitions between bands has a local peak of 26 at 2.3 eV. It is already over 1 at 0.3 eV, the lowest energy that is looked at, so no onset is given. A clear window, in which it stays under 1 just above the plasmon, is looked for only where the plasmon lies under 5 eV.", "The absorption of a small sphere of it in water has no strong, clear peak between 0.5 and 5 eV, but rises to 56 μm² per μm³ by 5 eV. The sphere's plasmon needs ε₁ near −3.5 and a small ε₂."]}, "run_times": {"this_property": ["r²SCAN single point with independent-particle optics (29 atoms, 5×5×5 k-mesh, 206 empty bands, k·p interpolation between the k-points): 31 s on 16 vCPUs (Intel Xeon)."]}}